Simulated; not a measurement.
{"formula": "Al2HfO5", "space_group": "Cmcm", "property": "surface energy and band edges", "of": {"face": "(0 1 0)", "termination": "2 O, with 2 Al at 0.92 Å beneath it as cut"}, "method": {"name": "r²SCAN on a slab, with HSE06 for the band edges that are marked so", "program": "dft", "known_error": "In our tests on ten faces, ionisation energies were on average 0.4 eV off in HSE06 and 0.8 in r²SCAN, and up to 1.1 and 1.7 too low (MgO), and seven faces' affinities 0.3 and 0.4 eV off on average, and up to 0.9 and 1.2; the surface energy is untested."}, "notes": ["The band edges are the crystal's own, and leave out the face's states in the gap.", "The cut breaks 10.8 Al–O (1.81 Å) bonds per nm², for the two new faces together.", "The slab is bare and stoichiometric. A learned potential (PET-OMat) chose its cut and starting positions, from which r²SCAN relaxed it, with its middle held. A reconstruction may have been missed.", "The values leave out spin–orbit coupling.", "The remaining notes are on the crystal's structure and ground state.", "The gap in r²SCAN is typically 20 to 30% too narrow, by our tests."], "values": {"surface_energy_J_per_m2": 1.43, "ionisation_energy_eV": 8.6, "electron_affinity_eV": 2.78, "ionisation_energy_hse06_eV": 9.38, "electron_affinity_hse06_eV": 2.57, "gap_at_face_eV": 4.74, "filled_surface_states_above_valence_top_eV": 0.56, "empty_surface_states_below_conduction_bottom_eV": 0.52, "tensile_surface_stress_averaged_over_directions_N_per_m": 2.0, "outer_atoms_move_out_from_slab_middle_A": {"O": 0.02}}, "structure": {"cell": {"a": 3.634, "b": 9.515, "c": 10.216}, "sites": [["Al", "8f", 0, 0.1368, 0.0474], ["Hf", "4c", 0, 0.8119, 0.25], ["O", "4c", 0, 0.2224, 0.25], ["O", "8f", 0, 0.0403, 0.6127], ["O", "8f", 0, 0.3102, 0.5618]], "relaxed_in": "r²SCAN", "starting_structure": "a calculated one from the Materials Project", "slab": {"atoms": 80, "thickness_A": 23.8, "surface_cell": {"a": 3.63, "b": 10.22, "gamma": 90.0}}}, "ground_state": {"method": "r²SCAN", "program": "dft", "energy_above_hull_meV_per_atom": 96, "magnetic_order": "none"}, "run_times": {"this_property": ["The learned potential PET-OMat, first guess at the structure, which DFT may not use (16 atoms): 10 s on 4 vCPUs (AMD EPYC).", "The learned potential PET-OMat, screening and relaxations of candidate slabs, 4 runs: from 81 s (at most 128 atoms, 1 face) to 12 min (at most 128 atoms, 14 faces) on 16 vCPUs (AMD EPYC), summing to 20 min.", "r²SCAN relaxation in a fixed cell, 2 runs (48 atoms, 10 k-points, cell with vacuum): 54 s (5 steps) and 58 s (8 steps) on 4 vCPUs (Intel Xeon 6975P-C).", "r²SCAN single point, 4 runs: from 11 s (16 atoms, 84 k-points) to 53 s (48 atoms, 12 k-points, cell with vacuum) on 4 vCPUs (Intel Xeon), summing to 2.1 min.", "r²SCAN relaxation in a fixed cell, 3 runs (cell with vacuum): from 35 s (80 atoms, 10 k-points, 7 steps) to 53 s (144 atoms, 4 k-points, 7 steps) on 16 vCPUs (AMD EPYC), summing to 2.1 min.", "r²SCAN single point, 4 runs (cell with vacuum): from 19 s (80 atoms, 12 k-points) to 31 s (144 atoms, 6 k-points) on 16 vCPUs (AMD EPYC), summing to 98 s.", "r²SCAN single point, 2 runs: 14 s (16 atoms, 84 k-points) and 25 s (48 atoms, 8 k-points, cell with vacuum) on 4 vCPUs (AMD EPYC).", "r²SCAN single point with band energies, 2 runs (cell with vacuum): 54 s (80 atoms, 12 k-points, bands at 21 k-points) and 79 s (144 atoms, 6 k-points, bands at 12 k-points) on 16 vCPUs (AMD EPYC).", "r²SCAN single point with band energies, 2 runs (16 atoms, bands at 1 k-point): 6 s (30 k-points) and 9 s (54 k-points) on 4 vCPUs (AMD EPYC).", "HSE06 single point with band energies (16 atoms, 30 k-points, bands at 5 k-points): 11 s on 16 vCPUs (AMD EPYC).", "HSE06 single point, 2 runs (cell with vacuum): 76 s (48 atoms, 8 k-points) and 3.0 min (96 atoms, 4 k-points) on 16 vCPUs (AMD EPYC).", "Together these used 8.4 vCPU-hours.", "These runs were for 3 cuts of its faces together."]}}